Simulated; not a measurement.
{"formula": "Ag2SnTeS2", "space_group": "Imm2", "property": "point defect", "of": {"defect": "F on S's site"}, "method": {"name": "r²SCAN+rVV10 supercell at one k-point, searched from several starting structures in PBEsol, corrected for its size, and set against HSE06's band edges", "program": "VASP 6.6.1, with our DFT code for the band edges and the permittivity, and pydefect 0.10.1 for the correction", "known_error": "Twenty donors' levels were 0.15 eV from measured ones on average, but the seven deeper than 0.1 eV were 0.4 off and the worst 1.4; formation energies were 0.5 eV off for Schottky and Frenkel pairs, nearly all in halides, and a like calculation of neutral oxygen vacancies was 0.8 eV off."}, "notes": ["Charges from +1 to −1 were calculated, in a supercell of 48 atoms whose images lie 10.5 Å apart. There, at one mean-value k-point, away from Γ, VASP relaxed twelve defect structures with PBEsol, and then, with r²SCAN+rVV10, the best at each charge that the defect held. A relaxation stops, often at its first step in the second functional, once it is predicted to gain under 4 meV more in the first or 8 meV in the second, and that gain is counted. One that runs out of steps may have up to 50 meV left. The size correction (after Kumagai and Oba) uses a static permittivity of 10.4 to 12.3 by axis, from our DFT code's perturbation theory with r²SCAN. That functional gives this crystal a direct gap of only 0.37 eV, so the permittivity is a rough one, from a coarse k-mesh that avoids the points of high symmetry.", "Only the nearest neighbours are listed, so longer bonds may be left out.", "The remaining notes are on the crystal's structure and ground state.", "r²SCAN+rVV10 puts Cu's and Ag's filled d levels too high, so such a compound's gap is typically 0.6 to 1.1 eV too narrow, and can close."], "caution": "Some of these results are doubtful; see the notes after them.", "values": {"host_band_gap_eV": 0.94, "stable_charges": [1, -1], "further_charges_may_be_stable": true, "transition_levels": [{"charges": "+1/-1", "above_valence_band_eV": 0.62, "below_conduction_band_eV": 0.32}], "formation_energy_with_fermi_level_at_valence_band_top_eV": {"+1": 0.59, "-1": 1.83}, "formation_energy_with_fermi_level_in_mid_gap_eV": 1.06, "growth_for_these_energies": {"favours_the_defect": "most", "chemical_potentials_from_elements_at_0_K_eV": {"F": -3.4, "S": -0.52}, "in_equilibrium_with": ["the phases into which the crystal would decompose, in its place", "solid SnS₂ from the Materials Project", "solid Sn₃F₈ from the Materials Project", "solid Sn₂S₃ from the Materials Project"]}}, "structure": {"cell": {"a": 4.295, "b": 12.346, "c": 6.053}, "sites": [["Ag", "4d", 0, 0.3155, 0], ["Sn", "2a", 0, 0, 0.0825], ["Te", "2b", 0, 0.5, 0.284], ["S", "4d", 0, 0.1661, 0.286]], "relaxed_in": "r²SCAN+rVV10", "starting_structure": "a calculated one, made by putting other elements into a structure from the Materials Project or the Crystallography Open Database and relaxing it with the learned potential PET-OMat"}, "ground_state": {"method": "r²SCAN+rVV10", "program": "our DFT code", "energy_above_hull_meV_per_atom": 67, "magnetic_order": "none"}, "notes_on_the_results": {"notes": ["Aligned by the mean electrostatic potential, HSE06's valence-band top lies 0.42 eV below r²SCAN+rVV10's, and its conduction-band bottom 0.19 eV above r²SCAN+rVV10's, whose gap is 0.33 eV with the supercell's settings. These values leave out spin–orbit coupling, which hardly changes the ground state's gap. Unless it is said below, a deep level stays put while those edges move, so its depth changes by that edge's shift.", "The level (+1/−1) is where those two charges cross, but the charge 0 may be stable between them, since not every starting structure settled in the search for a distortion that traps its electron. The charge of −1 may not be stable at all, since the state at a charge of 0 may lie lower.", "At a charge of +1, it has 1 Sn at 1.98 Å, where S had 1 Sn at 2.39 Å and 3 Ag at 2.52 Å (of which 3 Ag are now 3.11 to 3.43 Å away), and lies 0.7 Å off the site. At a charge of −1, it has 1 Sn at 2.09 Å, where S had 1 Sn at 2.39 Å and 3 Ag at 2.52 Å (of which 3 Ag are now 2.86 to 3.75 Å away), and lies 1.5 Å off the site, and one Sn atom has moved 1.0 Å towards the defect's site.", "These energies put the crystal 67 meV per atom above its competing phases of other formulas, so it is taken as level with them, which narrows the chemical potentials' range or fixes them.", "Not every starting structure settled in the search for a distortion that traps an electron at a charge of +1, so a lower state at a charge of 0 may have been missed.", "These further numbers aren't settled. By r²SCAN+rVV10's own states, at +1, 0 and −1, (+1/0) lies 0.30 eV inside the conduction band. A carrier in a wide orbital is counted from its band edge there, and moves with it from r²SCAN to HSE06. The energy of so spread a hole depends on the cell. At its one k-point, the perfect crystal's highest filled level lies 0.26 eV below the valence-band top. At a charge of 0 the search for a trapped electron found one that is bound by 0.07 eV, but its level reached the gap's other edge, where this method can't follow it. The distortion that traps the electron costs 0.39 eV, so that its light would peak at 0.48 eV.", "F₂ is taken as no richer than at 1000 K and 1 bar, and all else is at 0 K. No growth is in equilibrium with so unstable a crystal. Its own atoms' chemical potentials are on average 0.07 eV higher than those that are used, and one element's may be many times that, which would shift the formation energies, but not the levels."]}, "run_times": {"this_property": ["Our DFT code, r²SCAN single point, 2 runs (6 atoms): 9 s (72 k-points) and 19 s (243 k-points) on 4 vCPUs.", "Our DFT code, r²SCAN single point with band energies, 5 runs (6 atoms, 135 k-points): from 8 s (bands at 8 k-points) to 14 s (bands at 5 k-points) on 4 vCPUs, summing to 51 s.", "Our DFT code, HSE06 single point with band energies (6 atoms, 135 k-points, bands at 4 k-points): 50 s on 16 vCPUs (AMD EPYC).", "Our DFT code, HSE06 single point (6 atoms, 135 k-points): 38 s on 16 vCPUs (AMD EPYC).", "Our DFT code, r²SCAN DFPT permittivity and Born charges with their ground state (6 atoms, 48 k-points): 2.9 min on 4 vCPUs (Intel Xeon 6975P-C).", "Our DFT code, r²SCAN DFPT Γ-point phonons with their ground state (6 atoms, 48 k-points): 12 min on 4 vCPUs (Intel Xeon Platinum 8488C).", "pydefect, finite-size charge corrections, 14 runs: 2 to 3 s each on 4 vCPUs, summing to 29 s.", "Its runs, timed or not, include those on the perfect crystal, and any on an element, but not those behind its hull of competing phases."]}}